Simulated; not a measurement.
{"formula": "C10H8CdN2O2S2", "space_group": "P2_1/c", "property": "effective masses", "method": {"name": "r²SCAN+rVV10 without spin–orbit coupling or phonons, as the bare bands' conductivity masses, averaged over each edge's carriers at 300 K", "program": "The DFT code and BoltzTraP2 26.3.1"}, "notes": ["A carrier's mass is the harmonic mean over directions.", "The distance to the next band is the least at one k-point, among the states within 0.1 eV of the edge.", "A density-of-states mass gives the effective density of states at 300 K, and can lie under the conductivity mass where a band isn't parabolic.", "Values are capped at 50 mₑ. A heavier mass is only rough, and the interpolation's noise can make it far too light.", "Coordinates of k are in the reciprocal axes of the conventional cell.", "The remaining notes are on the crystal's structure and ground state.", "The gap in r²SCAN+rVV10 is typically 20 to 30% too narrow, by our tests."], "caution": "Some of these results are doubtful; see the notes after them.", "values": {"electron_mass_mₑ": 5.1, "electron_masses_by_direction_mₑ": {"at 32° from [101]": 3.2, "at 13° from [10−1]": 5.2, "along b": 12}, "electron_density_of_states_mass_mₑ": 4.0, "effective_density_of_conduction_states_at_300_K_per_cm3": 2e+20, "conduction_bottom_at": "zone-boundary point k = (0.5, 0, 0)", "distance_to_the_next_conduction_band_eV": 0.0, "hole_mass_mₑ": 1.5, "hole_masses_by_direction_mₑ": {"at 4° from a": 0.55, "at 4° from the normal to the ab plane": 4.3, "along b": "over 50"}, "hole_density_of_states_mass_mₑ": 3.5, "effective_density_of_valence_states_at_300_K_per_cm3": 1.6e+20, "valence_top_at": "zone-boundary point k = (0, 0.5, 0.5)", "distance_to_the_next_valence_band_eV": 0.0}, "structure": {"cell": {"a": 3.757, "b": 18.602, "c": 8.623, "beta": 112.02}, "sites": [["N", "4e", 0.0122, 0.0748, 0.3262], ["H", "4e", 0.1661, 0.7575, 0.0058], ["H", "4e", 0.2554, 0.1625, 0.69], ["H", "4e", 0.3657, 0.0476, 0.5659], ["H", "4e", 0.4753, 0.7275, 0.3063], ["Cd", "2a", 0, 0, 0], ["C", "4e", 0.1195, 0.1541, 0.5563], ["C", "4e", 0.1152, 0.7056, 0.0509], ["C", "4e", 0.1807, 0.0898, 0.492], ["C", "4e", 0.2316, 0.6234, 0.2839], ["C", "4e", 0.2873, 0.6895, 0.2189], ["O", "4e", 0.0876, 0.0118, 0.2762], ["S", "4e", 0.46, 0.6032, 0.4937]], "relaxed_in": "r²SCAN+rVV10", "starting_structure": "a measured one from the Crystallography Open Database"}, "ground_state": {"method": "r²SCAN+rVV10", "program": "dft", "energy_above_hull_meV_per_atom": 353, "magnetic_order": "none"}, "notes_on_the_results": {"notes": ["Holes, whose edge lies at the zone-boundary point k = (0, 0.5, 0.5): 0.55 mₑ at 4° from a, 4.26 at 4° from the normal to the ab plane and 970 along b, with a harmonic mean of 1.46. Their density-of-states mass, with all bands and valleys, is 3.46 mₑ. Two bands meet at the edge, to within 5 meV."], "on_the_method": {"known_error": "We have no test on bands as narrow as its electrons', whose masses depend strongly on the functional, and whose real carriers often hop as small polarons, while in our tests the holes' masses of nine semiconductors were 13% off HSE06's."}}, "run_times": {"this_property": ["r²SCAN+rVV10 single point with band energies, 6 runs (50 atoms, 20 k-points): from 9 s (bands at 1 k-point) to 45 s (bands at 320 k-points) on 16 vCPUs (AMD EPYC), summing to 3.0 min.", "BoltzTraP2, band interpolation and Boltzmann transport (50 atoms, 10 bands, 480 irreducible k-points): 6 s on 4 vCPUs (AMD EPYC).", "Together these used 49 vCPU-minutes."]}}